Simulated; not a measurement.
{"material": "amorphous SiO₂/largely crystalline HfO₂ with an oxide layer of 75% Ca and 25% La", "family": "dipole layers between amorphous silica and largely crystalline hafnia", "design": {"dopant": "La", "codopant": "Ca", "share": 75}, "added_cations_1e14_per_cm2": {"Ca": 5.44, "La": 1.81}, "method": "Learned potentials made this structure. NEP89 quenched the two films, and PET-MAD relaxed them, and then, with every mass set to 25 u, melted the middle of the stack at 5000 K, held it at 3200 K for 4.5 ps, cooled it to 1400 K in 9 ps and then to 100 K, and relaxed it. r²SCAN at 500 eV (PAW, Γ point, dipole correction) then relaxed it for up to 12 steps, towards 0.12 eV/Å. Atoms tagged 0 stayed where the potentials put them, and those tagged 2 moved as one body. The undoped stacks' and crystalline oxides' values were calculated beforehand in the DFT code, with the same PAW files. A threshold shift is the vacuum step of a blank, which is the same stack with a layer of HfO₂, less this stack's.", "check_against_measurements": "This method missed its check: for six elements, differences between mean shifts were 0.32 V off, where 0.25 was allowed and predicting no change gives 0.44. That supports a large change's direction, and not its size. The other quantities are unchecked. No measured shift was compared for Ca.", "limits": "There is no silicon channel, gate metal or fixed charge, and the layer was put at the interface by hand. The potentials have no explicit long-range electrostatics. PET-MAD's energies favour large dipoles more than r²SCAN's do, so it probably exaggerates differences between layers. The slab's free faces can set its gap. The melt's height is fixed by an assumed volume for each oxide, which the added thickness mostly repeats.", "note": "This is one small glass. Its step scatters from glass to glass by 0.6 to 1.2 V, depending on the layer, so only the mean of many is a prediction. A state's shares are as the DFT code divides it among the atoms, and another division would give other shares.", "zero_of_the_shifts": "The blank only adds HfO₂ to HfO₂, which should shift nothing, yet its vacuum step lies 0.26 ± 0.05 V from that of the stack with no layer, for an unknown cause. So the zero of these shifts is unsure by about that much, and those from the blank were mostly more negative than the measured ones.", "threshold_shift_of_all_cells_V": {"mean": -0.811, "standard_error": 0.077, "cells": 128, "mean_from_the_stack_with_no_layer": -0.547}, "r2SCAN": {"vacuum_step_hafnia_less_silica_eV": -0.251, "slab_gap_eV": 4.247, "highest_filled_state_shares": {"O": 0.94, "Si": 0.0, "Hf": 0.03, "Ca": 0.01, "La": 0.02}, "lowest_empty_state_shares": {"O": 0.4, "Si": 0.0, "Hf": 0.59, "Ca": 0.0, "La": 0.01}, "threshold_shift_V": -0.297, "largest_force_left_eV_per_angstrom": 0.114, "dopants": {"Ca": {"effective_coordination_number": 4.88, "oxygen_bond_angstrom": 2.329, "share_of_its_oxygens_on_Si": 0.46, "share_of_its_oxygens_on_Hf": 0.58}, "La": {"effective_coordination_number": 5.46, "oxygen_bond_angstrom": 2.425, "share_of_its_oxygens_on_Si": 0.36, "share_of_its_oxygens_on_Hf": 0.64}}, "Si_O_Si_bridges": 42, "oxygens_on_one_Si": 12, "O_O_bonds": 0}, "structure_from_the_learned_potentials": {"cell_angstrom": [10.5, 10.5, 29.0], "elements": "O O Si Si O O O O O Si O O O Si Si Si O O Si O Si O O Si O Si O Si O O O O O O O Si Si O Si O Si Si Si O O O Si Si O Si O O O O Si O O Si O O O O O O Si O O O O O Si O Hf O O O O Hf Hf Hf O O O O O Hf O Hf O Hf O O O O Hf Hf O O Hf O O O Hf Hf Hf O O O O Hf O O Hf O O Hf Hf O O O O O O O O Hf O Hf O O O O Hf O O O Hf Hf O Hf O O Hf O O O O O Ca Ca O O La O Ca O O Ca Ca Ca La", "tags": "01011100010100111110101100111011011000000010000101000001101110110101001122121222111121212111222212121112122211222112112212211112111212212221121211111111111111111", "positions_angstrom": [[4.548, 9.423, 6.331], [9.864, 3.431, 9.435], [1.286, 8.733, 8.94], [0.653, 2.499, 9.812], [1.465, 1.126, 15.17], [3.702, 0.927, 13.562], [8.358, 1.677, 8.502], [8.595, 7.397, 7.795], [8.01, 4.345, 7.607], [4.381, 5.812, 10.263], [7.079, 8.586, 5.842], [0.221, 1.445, 11.007], [4.397, 6.359, 8.718], [4.321, 5.8, 7.222], [4.344, 8.875, 15.209], [2.311, 0.254, 14.166], [8.772, 8.539, 10.036], [5.814, 6.218, 13.712], [6.785, 2.782, 14.149], [0.946, 1.65, 8.484], [9.368, 7.29, 9.172], [2.76, 8.645, 8.253], [6.303, 1.156, 9.905], [6.6, 6.537, 12.367], [8.089, 6.135, 5.615], [7.242, 4.876, 6.262], [9.745, 3.224, 15.958], [3.618, 2.846, 9.854], [2.789, 9.41, 14.979], [6.336, 0.711, 5.36], [5.061, 9.04, 13.753], [4.518, 4.161, 10.026], [6.229, 2.314, 7.399], [3.127, 6.244, 11.093], [5.347, 9.831, 16.137], [0.662, 1.818, 6.873], [0.393, 9.435, 6.266], [3.767, 2.085, 8.333], [6.037, 2.273, 5.801], [2.039, 2.406, 6.297], [8.977, 3.139, 8.07], [6.831, 1.205, 8.399], [0.549, 10.408, 11.532], [0.237, 0.528, 5.967], [6.647, 10.227, 7.778], [4.456, 2.57, 5.66], [3.451, 2.866, 6.916], [8.809, 8.472, 11.665], [1.895, 8.942, 5.824], [3.908, 2.404, 12.867], [9.952, 2.892, 6.788], [6.951, 3.549, 5.29], [3.434, 4.455, 7.198], [9.718, 8.455, 5.672], [8.378, 7.651, 6.207], [3.917, 1.918, 11.211], [2.036, 3.272, 10.109], [3.227, 8.516, 6.679], [6.863, 0.262, 12.492], [5.38, 2.94, 13.278], [1.508, 10.336, 12.798], [3.613, 6.975, 6.351], [7.913, 5.54, 12.325], [5.758, 6.35, 10.994], [6.135, 9.835, 6.281], [8.982, 5.921, 9.935], [0.512, 7.299, 9.117], [9.548, 9.903, 12.0], [0.296, 9.447, 7.879], [5.799, 5.492, 6.656], [9.322, 5.746, 11.51], [1.272, 9.563, 10.342], [1.479, 0.121, 22.181], [5.313, 8.876, 21.701], [9.531, 7.224, 19.05], [0.11, 0.125, 23.653], [4.098, 6.736, 19.009], [9.316, 1.871, 23.281], [1.478, 7.122, 22.179], [9.316, 8.87, 23.283], [4.973, 9.088, 18.797], [1.774, 1.975, 17.879], [7.58, 8.934, 17.946], [1.741, 7.069, 20.148], [5.359, 7.124, 23.659], [8.564, 7.819, 16.421], [8.17, 0.121, 23.709], [5.424, 5.621, 15.637], [2.59, 1.871, 21.897], [10.356, 5.531, 19.493], [6.874, 4.041, 15.24], [3.977, 3.712, 19.486], [0.111, 7.124, 23.654], [8.17, 3.622, 23.708], [4.063, 8.87, 23.284], [6.727, 7.122, 22.186], [6.238, 4.916, 17.702], [0.063, 5.377, 21.696], [3.076, 8.726, 19.542], [7.838, 1.872, 21.897], [3.788, 4.684, 16.105], [10.416, 8.443, 16.411], [6.7, 10.099, 14.311], [1.478, 3.622, 22.18], [5.96, 7.293, 18.48], [8.17, 7.121, 23.71], [5.359, 0.123, 23.658], [7.839, 5.372, 21.896], [4.652, 1.399, 18.607], [2.786, 1.96, 19.469], [7.841, 8.871, 21.897], [5.359, 3.623, 23.66], [4.062, 5.371, 23.286], [9.828, 7.251, 12.044], [6.975, 3.49, 20.158], [4.063, 1.87, 23.286], [6.151, 0.125, 18.11], [7.041, 7.299, 20.069], [0.064, 8.876, 21.697], [5.312, 5.376, 21.702], [8.056, 2.871, 13.184], [0.11, 3.623, 23.652], [2.918, 3.622, 23.708], [8.12, 8.885, 14.856], [6.512, 7.107, 16.562], [5.793, 3.259, 18.728], [1.504, 3.726, 20.13], [6.728, 0.12, 22.186], [7.114, 0.041, 19.951], [8.871, 5.825, 16.231], [1.058, 5.387, 14.758], [2.918, 0.121, 23.708], [2.855, 5.334, 19.649], [0.063, 1.876, 21.695], [2.592, 8.872, 21.893], [2.305, 0.073, 20.056], [9.315, 5.371, 23.282], [6.727, 3.622, 22.186], [5.312, 1.877, 21.702], [8.326, 4.028, 16.935], [1.433, 5.418, 18.178], [2.917, 7.121, 23.707], [8.649, 8.961, 19.75], [2.59, 5.372, 21.895], [7.321, 8.065, 12.214], [9.766, 10.397, 19.127], [2.248, 8.822, 17.871], [10.335, 4.652, 11.999], [8.129, 1.629, 11.366], [8.8, 1.917, 19.742], [9.25, 4.115, 18.749], [2.731, 3.357, 13.301], [1.719, 7.02, 16.291], [7.19, 2.032, 17.83], [1.896, 5.289, 12.599], [6.743, 1.442, 15.05], [4.086, 7.361, 15.702], [5.124, 10.323, 11.36], [0.755, 10.434, 17.318], [9.403, 4.559, 14.141], [1.785, 3.393, 15.856]]}, "structure_after_r2SCAN": {"cell_angstrom": [10.5, 10.5, 29.0], "elements": "O O Si Si O O O O O Si O O O Si Si Si O O Si O Si O O Si O Si O Si O O O O O O O Si Si O Si O Si Si Si O O O Si Si O Si O O O O Si O O Si O O O O O O Si O O O O O Si O Hf O O O O Hf Hf Hf O O O O O Hf O Hf O Hf O O O O Hf Hf O O Hf O O O Hf Hf Hf O O O O Hf O O Hf O O Hf Hf O O O O O O O O Hf O Hf O O O O Hf O O O Hf Hf O Hf O O Hf O O O O O Ca Ca O O La O Ca O O Ca Ca Ca La", "tags": "01011100010100111110101100111011011000000010000101000001101110110101001122121222111121212111222212121112122211222112112212211112111212212221121211111111111111111", "positions_angstrom": [[4.548, 9.423, 6.331], [9.871, 3.431, 9.423], [1.286, 8.733, 8.94], [0.658, 2.505, 9.814], [1.619, 1.075, 15.115], [3.839, 0.86, 13.499], [8.358, 1.677, 8.502], [8.595, 7.397, 7.795], [8.01, 4.345, 7.607], [4.464, 5.789, 10.252], [7.079, 8.586, 5.842], [0.216, 1.432, 10.985], [4.397, 6.359, 8.718], [4.321, 5.8, 7.222], [4.41, 8.763, 15.02], [2.431, 0.21, 14.084], [8.808, 8.545, 10.043], [5.861, 6.098, 13.589], [6.909, 2.685, 14.05], [0.946, 1.65, 8.484], [9.372, 7.293, 9.17], [2.76, 8.645, 8.253], [6.29, 1.155, 9.89], [6.698, 6.434, 12.292], [8.089, 6.135, 5.615], [7.242, 4.876, 6.262], [9.825, 3.168, 15.86], [3.632, 2.823, 9.849], [2.858, 9.294, 14.784], [6.336, 0.711, 5.36], [5.144, 8.92, 13.574], [4.528, 4.139, 10.017], [6.229, 2.314, 7.399], [3.267, 6.303, 11.117], [5.366, 9.761, 15.938], [0.662, 1.818, 6.873], [0.393, 9.435, 6.266], [3.767, 2.085, 8.333], [6.037, 2.273, 5.801], [2.039, 2.406, 6.297], [8.977, 3.139, 8.07], [6.831, 1.205, 8.399], [0.58, 10.407, 11.514], [0.237, 0.528, 5.967], [6.647, 10.227, 7.778], [4.456, 2.57, 5.66], [3.451, 2.866, 6.916], [8.871, 8.435, 11.673], [1.895, 8.942, 5.824], [4.036, 2.336, 12.798], [9.952, 2.892, 6.788], [6.951, 3.549, 5.29], [3.434, 4.455, 7.198], [9.718, 8.455, 5.672], [8.378, 7.651, 6.207], [3.946, 1.859, 11.157], [2.051, 3.263, 10.112], [3.227, 8.516, 6.679], [6.961, 0.136, 12.386], [5.538, 2.828, 13.12], [1.605, 10.382, 12.716], [3.613, 6.975, 6.351], [8.025, 5.454, 12.287], [5.906, 6.24, 10.89], [6.135, 9.835, 6.281], [9.003, 5.908, 9.903], [0.512, 7.299, 9.117], [9.626, 9.852, 12.026], [0.296, 9.447, 7.879], [5.799, 5.492, 6.656], [9.415, 5.704, 11.456], [1.297, 9.573, 10.318], [1.376, 0.195, 21.958], [5.21, 8.949, 21.479], [9.454, 7.284, 18.729], [0.007, 0.199, 23.431], [4.089, 6.821, 18.848], [9.212, 1.944, 23.058], [1.375, 7.195, 21.957], [9.212, 8.943, 23.061], [4.933, 9.208, 18.596], [1.777, 2.023, 17.757], [7.55, 9.018, 17.75], [1.657, 7.122, 19.922], [5.256, 7.198, 23.437], [8.638, 7.776, 16.359], [8.067, 0.194, 23.486], [5.533, 5.547, 15.538], [2.487, 1.945, 21.674], [10.363, 5.624, 19.256], [6.981, 3.968, 15.096], [3.972, 3.794, 19.277], [0.008, 7.198, 23.431], [8.067, 3.695, 23.485], [3.96, 8.943, 23.062], [6.624, 7.195, 21.963], [6.368, 4.951, 17.478], [-0.04, 5.451, 21.474], [3.052, 8.788, 19.357], [7.735, 1.945, 21.675], [3.98, 4.501, 16.063], [10.459, 8.496, 16.219], [6.78, 9.997, 14.21], [1.375, 3.695, 21.957], [5.918, 7.438, 18.26], [8.067, 7.194, 23.488], [5.256, 0.197, 23.436], [7.736, 5.446, 21.674], [4.646, 1.476, 18.368], [2.812, 2.024, 19.316], [7.738, 8.944, 21.675], [5.256, 3.697, 23.437], [3.959, 5.444, 23.063], [9.907, 7.208, 11.998], [6.871, 3.546, 19.936], [3.96, 1.944, 23.064], [6.151, 0.205, 17.895], [6.984, 7.378, 19.852], [-0.039, 8.949, 21.474], [5.209, 5.45, 21.48], [8.203, 2.757, 13.115], [0.007, 3.696, 23.429], [2.815, 3.696, 23.485], [8.207, 8.812, 14.75], [6.571, 7.13, 16.387], [5.753, 3.336, 18.457], [1.481, 3.818, 19.917], [6.625, 0.194, 21.964], [7.075, 0.114, 19.745], [8.959, 5.8, 16.075], [1.166, 5.339, 14.627], [2.815, 0.194, 23.486], [2.847, 5.4, 19.468], [-0.04, 1.95, 21.472], [2.489, 8.945, 21.671], [2.291, 0.137, 19.859], [9.212, 5.445, 23.059], [6.624, 3.695, 21.963], [5.209, 1.95, 21.479], [8.395, 3.987, 16.815], [1.451, 5.48, 17.947], [2.814, 7.195, 23.484], [8.596, 9.029, 19.57], [2.487, 5.445, 21.673], [7.398, 7.961, 12.185], [9.718, 10.45, 18.942], [2.249, 8.875, 17.682], [10.46, 4.617, 11.89], [8.149, 1.574, 11.287], [8.748, 1.981, 19.571], [9.272, 4.154, 18.623], [2.883, 3.309, 13.246], [1.718, 7.078, 16.098], [7.223, 2.107, 17.638], [2.025, 5.226, 12.525], [6.828, 1.346, 14.952], [4.141, 7.264, 15.561], [5.164, 10.214, 11.348], [0.746, 10.494, 17.165], [9.514, 4.489, 14.053], [1.899, 3.384, 15.763]]}, "run_times": ["melt and quench of 2 cells with the learned potential PET-MAD, 64 runs (161 atoms): 1,942 to 5,912 s each on 4 vCPUs (AMD EPYC, Intel Xeon).", "r²SCAN relaxation, 128 runs (161 atoms): 113 to 760 s each on 16 vCPUs (AMD EPYC, Intel Xeon).", "HSE06 single point, 4 runs (161 atoms): 579 to 783 s each on 16 vCPUs (AMD EPYC, Intel Xeon)."]}